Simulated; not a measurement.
{"formula": "NaYTe4O10", "space_group": "P4_2/nbc", "property": "the band gap in LAK, TASK, mTASK or HLE17, semilocal stand-ins for a hybrid", "method": {"name": "a meta-GGA made for gaps, starting from the crystal as relaxed in r²SCAN", "program": "VASP 6.6.1", "settings": {"functional": "HLE17"}, "run_in": "HLE17", "in_general": "Each meta-GGA is self-consistent on the ground state's structure and magnetic order, without spin–orbit coupling. Against measured gaps, our mean signed errors for s–p semiconductors and for insulators over 4.5 eV were: TASK +0.1 and −0.5 eV, mTASK +0.4 and +0.5, LAK −0.2 and −2.4, HLE17 −0.3 and −1.7, and r²SCAN −0.6 and −2.5. All were low for oxides with empty d shells, and TASK averaged −0.7 in oxides and fluorides. VASP gives the levels, and our own scripts find the band edges. Any check in GPAW calls Libxc through a wrapper of our own for LAK and HLE17, and makes some of its PAW files afresh.", "caveats": ["HLE17's authors scaled its exchange and correlation empirically, partly to match semiconductors' measured band gaps, and this crystal may have been among those used."]}, "values": {"band_gap_in_HLE17_in_eV": 3.74, "excess_of_the_least_direct_gap_over_the_band_gap_in_HLE17_in_eV": 0.02}, "structure": {"origin_choice": 2, "cell": {"a": 8.987, "c": 13.429}, "sites": [["Na", "4c", 0.25, 0.25, 0.25], ["Y", "4a", 0.25, 0.25, 0], ["Te", "16k", 0.0343, 0.5574, 0.1208], ["O", "8j", 0.5473, 0.5473, 0.25], ["O", "16k", 0.0299, 0.1245, 0.9477], ["O", "16k", 0.0936, 0.1695, 0.3716]], "relaxed_in": "r²SCAN", "starting_structure": "a measured one from the Crystallography Open Database"}, "notes_on_the_results": {"notes": ["Band gap in HLE17, by VASP, on the structure that r²SCAN gave: 3.74 eV, indirect, from a point near k = (0, 0, 0.33) to Γ. At their nearest, the two edges' k-points lie 0.16 Å⁻¹ apart. The least direct gap is 3.75 eV, at Γ. Here k is in the reciprocal axes of the conventional cell.", "Band gap in r²SCAN itself, by our DFT code in the ground state: 3.74 eV, direct, at Γ."]}, "run_times": {"this_calculation": ["VASP, HLE17 ground state and band-edge search (64 atoms, 8 k-points): 85 min on 16 vCPUs (AMD EPYC)."]}}